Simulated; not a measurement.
{"formula": "Sc12Cu6Ga", "space_group": "Im-3", "property": "Bader charges", "method": {"name": "r²SCAN, with Bader's analysis of the density", "program": "our DFT code", "known_error": "In our tests on over 100 crystals, our DFT code's and VASP's mean charges of an element differed by 0.01 e in the median, and by about 0.3 e at most, in perchlorates, where our DFT code's match a calculation with all the electrons."}, "notes": ["A Bader charge is not an oxidation state: in a salt it's usually smaller, and in an alloy it also counts how the atoms share the space.", "Our own script averages the atoms' charges, and gives any maximum of the density on a bond between two like atoms of a non-metal or metalloid to those atoms.", "Electrons between the atoms, as in an electride, count as an atom's unless the density has a maximum there."], "structure": {"cell": {"a": 9.083}, "sites": [["Sc", "24g", 0, 0.1885, 0.2908], ["Cu", "12e", 0.1304, 0, 0.5], ["Ga", "2a", 0, 0, 0]], "relaxed_in": "r²SCAN", "starting_structure": "a calculated one from the Alexandria database"}, "values": {"mean_charges_e": {"Sc": 1.24, "Cu": -1.87, "Ga": -2.69}, "mean_basin_volumes_Å3": {"Sc": 14.6, "Cu": 25.2, "Ga": 38.7}, "electrons_outside_the_atoms_per_formula_unit": 1.04}, "ground_state": {"method": "r²SCAN", "program": "our DFT code", "energy_above_hull_meV_per_atom": 45, "magnetic_order": "none"}, "notes_on_the_results": {"notes": ["The density has maxima away from the nuclei, whose 1.04 electrons per formula unit belong to no atom.", "The basins leave out 3% of the cell, where the density is under 0.001 electrons per bohr³ or belongs to no atom."]}, "run_times": {"this_property": ["Our DFT code, r²SCAN single point with Bader charges (19 atoms, 256 k-points): 88 s on 4 vCPUs (Intel Xeon)."]}}